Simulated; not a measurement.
{"formula": "Sc2Co2Al", "space_group": "Immm", "property": "magnetic ground state among collinear orders", "method": {"name": "r²SCAN", "program": "dft", "known_error": "On metals of V to Ni other than oxides and halides in our tests, it told rightly whether a magnet has a net moment or is an antiferromagnet in 82 of 96, made strong magnets' net moments 14% too large on average, and gave moments to 13 of 22 that have no magnetic order. Its competing phases and elements may have used any of our builds. Put on one zero, their energies agreed within 0.13 meV per atom in nine of ten, but about one magnetic run in fifty ended in another state."}, "notes": ["The moments are spins alone, and a site's is that within a sphere whose radius is about 0.4 of its atom's shortest bond.", "r²SCAN puts the magnetic metals Cr, Fe and Co too low in energy beside many of their compounds, so one that has been made can seem unstable, most of all where that element is among its competing phases.", "Plain r²SCAN's moments in the antiferromagnetic metals that we tested were about right where the measured ones are large, but 1 to 2 μB too high where those are about 2 μB or less. Plain r²SCAN also gives moments, small or large, to many metals that have no magnetic order."], "caution": "Some of these results are doubtful; see the notes after them.", "structure": {"cell": {"a": 4.043, "b": 5.167, "c": 7.607}, "sites": [["Sc", "4i", 0, 0, 0.2928], ["Co", "4g", 0, 0.2822, 0], ["Al", "2b", 0, 0.5, 0.5]], "relaxed_in": "r²SCAN", "starting_structure": "a calculated one from the Open Quantum Materials Database"}, "values": {"magnetic_order": "antiferromagnetic", "kind_of_order_is_decided_in_this_method": false, "net_moment_μB_per_formula_unit": 0.0, "site_moments_μB": {"Co": [0.84, -0.84], "Al": [0.04, -0.04]}, "list_of_orders": [{"order": "the ground state's order (spins opposed in none of the Co–Co pairs at 2.25 Å, none at 2.90 Å, none at 4.06 Å and all at 4.32 Å)", "energy_meV_per_magnetic_atom": -6.4}, {"order": "spins opposed in none of the Co–Co pairs at 2.25 Å, all at 2.90 Å, none at 4.06 Å and half at 4.32 Å", "energy_meV_per_magnetic_atom": -1.1}, {"order": "parallel spins", "energy_meV_per_magnetic_atom": 0}, {"order": "spins opposed in none of the Co–Co pairs at 2.25 Å, all at 2.90 Å, all at 4.06 Å and half at 4.32 Å", "energy_meV_per_magnetic_atom": 1.8}]}, "ground_state": {"method": "r²SCAN", "program": "dft", "energy_above_hull_meV_per_atom": 37}, "notes_on_the_results": {"notes": ["By their coarse meshes of k-points, the list's energies can be several meV off.", "The magnetic order is undecided, since the lowest states are too close to rank with confidence. One of them has a net moment of 0.5 μB per formula unit, and the values are for another. Spins are parallel out to 4.04 Å, and opposed in all of the Co–Co pairs at 4.32 Å and in none at 4.63 Å. The spins form alternating (001) layers, 3.8 Å apart.", "This is the lowest state found from 12 collinear starts. The list's distances and energies, per Co, are from rougher runs with fewer k-points, on the structure relaxed from parallel spins. With the two compared states relaxed and with the full k-points, this state lies 7.1 meV per Co below parallel spins. The list leaves out further states, from +14.5 up."]}}